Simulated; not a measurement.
{"formula": "Ga2SnBi", "space_group": "P2_1/m", "property": "electric field gradients and quadrupole couplings", "method": {"name": "r²SCAN+rVV10", "program": "dft", "known_error": "In our tests on 74 crystals, 83 quadrupole couplings of various elements lay typically 10% from the measured ones, and within 25% four times in five, though small ones can be far off."}, "notes": ["The gradients are for atoms at rest. Vzz is the tensor's principal value of largest size. A coupling is the size of eQVzz/h, for the isotope's tabulated quadrupole moment Q (Stone, IAEA, INDC(NDS)-0833, 2021, and for Bi arXiv:2503.19488). A site's number counts its element's sites in the structure's order. The gradients are calculated with harder PAW data than usual, which can change the gradients at elements other than Bi by about a tenth.", "Spin–orbit coupling is left out, which can move the gradients at and beside Sn and Bi. In our tests it moved some heavy elements' by next to nothing, and Bi's in Bi₂Se₃ by over half."], "caution": "Some of these results are doubtful; see the notes after them.", "values": {"sites": {"Ga1": {"Vzz_1e21_V_per_m2": 4.71, "asymmetry": 0.06, "isotope": "69Ga", "quadrupole_coupling_size_MHz": 19.5, "highest_NQR_line_MHz": 9.74}, "Ga2": {"Vzz_1e21_V_per_m2": 3.37, "asymmetry": 0.91, "isotope": "69Ga", "quadrupole_coupling_size_MHz": 13.9, "highest_NQR_line_MHz": 7.87}, "Sn": {"Vzz_1e21_V_per_m2": 4.66, "asymmetry": 0.34}, "Bi": {"Vzz_1e21_V_per_m2": 20.9, "asymmetry": 0.11, "Vzz_axis": "at 69° to its shortest bond (to Ga)", "isotope": "209Bi", "quadrupole_coupling_size_MHz": 214, "highest_NQR_line_MHz": 35.6}}}, "structure": {"cell": {"a": 5.87, "b": 4.168, "c": 8.234, "beta": 98.58}, "sites": [["Ga", "2e", 0.2322, 0.25, 0.3508], ["Ga", "2e", 0.8178, 0.25, 0.4529], ["Sn", "2e", 0.4732, 0.25, 0.7406], ["Bi", "2e", 0.8364, 0.25, 0.0706]], "relaxed_in": "r²SCAN+rVV10", "starting_structure": "a calculated one from the Alexandria database"}, "ground_state": {"method": "r²SCAN+rVV10", "program": "dft", "energy_above_hull_meV_per_atom": 123, "magnetic_order": "none"}, "notes_on_the_results": {"notes": ["By Löwdin's projections, Bi's p orbital along the axis of Vzz holds 0.94 electrons, and the two across it 1.04 each on average. These counts move charge from anions to cations, so they compare only between sites with like neighbours, and to about 0.03 electron. In our tests an imbalance of under 0.2 electron followed the gradient poorly.", "At Ga1, Ga2 and Sn, a coarser mesh of k-points may change the gradient by up to a quarter, or by 0.04 × 10²¹ V/m² where it is small.", "Where the asymmetry is near 1, Vzz's sign and axis say little.", "The remaining notes are on the crystal's structure and ground state.", "The crystal's relaxation moved far from the starting structure.", "Started from a learned potential's guess instead, DFT relaxes the crystal into another form, with space group P2_1/m and 25.40 Å³ per atom, which is 56 meV per atom lower, and which the energy above the hull doesn't count."]}, "run_times": {"this_property": ["r²SCAN+rVV10 single point with electric field gradients, 2 runs (8 atoms, 800 eV cutoff): 89 s (968 k-points) and 1.8 min (1,936 k-points) on 16 vCPUs (AMD EPYC).", "r²SCAN+rVV10 single point (8 atoms, 420 k-points): 16 s on 16 vCPUs (AMD EPYC).", "Together these used 57 vCPU-minutes."]}}